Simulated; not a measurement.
{"formula": "Sr3CaMnO6", "space_group": "R-3c", "property": "band gap", "method": {"name": "HSE06, without phonons or spin–orbit coupling", "program": "dft", "known_error": "In our tests on 44 magnetic insulators of 3d metals, HSE06 missed the measured gap, mostly an edge of absorption, by 0.7 eV on average, and was usually too wide."}, "notes": ["Excitations within a partly filled d shell can absorb light far below this gap.", "The remaining notes are on the crystal's structure and ground state.", "r²SCAN+U can choose the wrong magnetic order, or give one to a crystal that really has none."], "values": {"band_gap_eV": 4.09, "gap_type": "direct", "valence_top_at": "Γ", "conduction_bottom_at": "Γ", "least_direct_gap_eV": 4.09, "sizes_of_the_largest_moments_within_atomic_spheres_μB": {"Mn": 2.7}}, "structure": {"cell": {"a": 9.634, "c": 11.371}, "sites": [["Sr", "18e", 0.3643, 0, 0.25], ["Ca", "6a", 0, 0, 0.25], ["Mn", "6b", 0, 0, 0], ["O", "36f", 0.0217, 0.1733, 0.3988]], "relaxed_in": "r²SCAN+U (U = 1.7 eV on Mn)", "starting_structure": "a guess, made by putting other elements into another crystal's structure, and relaxing or resizing it with learned potentials"}, "ground_state": {"method": "r²SCAN+U", "program": "dft", "energy_above_hull_meV_per_atom": 0, "band_gap_eV": 2.94, "magnetic_order": "antiferromagnetic"}, "run_times": {"this_property": ["HSE06 single point with band energies (22 atoms, 3×3×3 k-mesh, bands at 5 k-points, spin-polarised): 57 s on 16 vCPUs (AMD EPYC)."]}}